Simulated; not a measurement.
{"formula": "Rb2CrNp2S6", "space_group": "C2/m", "property": "magnetic ground state among collinear orders", "method": {"name": "r²SCAN+rVV10", "program": "dft", "known_error": "On compounds of Ce, Yb and the actinides in our tests, it told rightly whether a magnet has a net moment or is an antiferromagnet in 29 of 41, and gave moments to 30 of 43 that have no magnetic order."}, "notes": ["The moments are spins alone, and a site's is that within a sphere whose radius is about 0.4 of its atom's shortest bond.", "A label such as S1 counts that element's sites, in the structure's order.", "The values with spin–orbit coupling rest on a further run, with no atom moved and the spins started along c. All the others leave it out. A small change in an actinide's spin doesn't show that the coupling matters little.", "The polarisation is averaged over about 0.1 eV.", "A partly filled 5f shell has several states in r²SCAN, and a calculation can end in one that is up to 0.1 eV per atom above the lowest, with another gap and another ranking of the magnetic orders.", "The moments on neptunium are the spins alone, without the orbital moment, which opposes the spin and is usually as large or larger. The real moments on neptunium, and their order, may be quite different, or they may vanish.", "Without a U, r²SCAN+rVV10 can turn an insulating sulfide or selenide with moments into a metal, as r²SCAN did GaV₄S₈ in our tests, though most such metals had no gap in HSE06 either.", "r²SCAN+rVV10 can give a metal moments that are too large, or that the real one lacks, and can choose the wrong order."], "caution": "Some of these results are doubtful; see the notes after them.", "structure": {"cell": {"a": 6.82, "b": 11.531, "c": 8.066, "beta": 106.48}, "sites": [["Rb", "4g", 0, 0.1717, 0], ["Cr", "2c", 0, 0, 0.5], ["Np", "4h", 0, 0.3321, 0.5], ["S", "4i", 0.2395, 0, 0.318], ["S", "8j", 0.2191, 0.1532, 0.6841]], "relaxed_in": "r²SCAN+rVV10", "starting_structure": "a calculated one from the Alexandria database"}, "values": {"magnetic_order": "ferromagnetic", "kind_of_order_is_decided_in_this_method": false, "net_moment_μB_per_formula_unit": 10.0, "magnetisation_T": 0.38, "site_moments_μB": {"Cr": 2.91, "Np": 3.3, "S1": -0.07, "S2": -0.08}, "spin_polarisation_at_fermi_level_percent": 100, "whole_band_gap_of_the_insulating_spin_eV": 3.0, "with_spin_orbit": {"sizes_of_spin_moments_μB": {"Cr": 2.92, "Np": 3.13}, "net_spin_moment_μB_per_formula_unit": 9.73}, "without_it_on_the_same_k_points": {"sizes_of_spin_moments_μB": {"Cr": 2.91, "Np": 3.29}, "net_spin_moment_μB_per_formula_unit": 10.0}, "list_of_orders": [{"order": "spins opposed in none of the Cr–Np pairs at 3.83 Å, none of the Np–Np pairs at 3.87 Å and all at 8.04 Å", "energy_meV_per_magnetic_atom": -47}, {"order": "spins opposed in all of the Cr–Np pairs at 3.83 Å, none of the Np–Np pairs at 3.87 Å and all at 8.04 Å", "energy_meV_per_magnetic_atom": -19.0}, {"order": "Cr opposed to Np (spins opposed in all of the Cr–Np pairs at 3.83 Å, none of the Np–Np pairs at 3.87 Å and none at 8.04 Å)", "energy_meV_per_magnetic_atom": -18.8}, {"order": "parallel spins", "energy_meV_per_magnetic_atom": 0}]}, "ground_state": {"method": "r²SCAN+rVV10", "program": "dft", "energy_above_hull_meV_per_atom": 64}, "notes_on_the_results": {"notes": ["By their coarse meshes of k-points, the list's energies can be several meV off.", "The magnetic order is undecided, since the runs disagree on how the lowest states rank. One of them has a net moment of 4.0 μB per formula unit, and the values are for another.", "This is the lowest state found from 11 collinear starts. The list's distances and energies, per Cr or Np atom, are from rougher runs with fewer k-points, on the structure relaxed from parallel spins. With the two compared states relaxed and with the full k-points, the best other state lies 0.1 meV per Cr or Np atom higher. The list leaves out further states, from −13.9 up.", "The rougher runs and the final ones disagree by far more than their k-points explain, so they probably reached different fillings of the orbitals. So the differences from parallel spins in the list aren't couplings of the spins, and the order is in doubt.", "It is a half-metal, with its gap in the minority spin. r²SCAN puts the filled 5f levels of neptunium too high and the empty ones too low, which can close a gap, and then makes its magnetic order and spin polarisation unreliable."]}}